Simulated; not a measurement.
{"step": "CH3CH2I* → CH3CHI* + H*", "covered_by": "I*, 5 in the cell, or 4.8 a nm²", "face": "Ir(111)", "about": "Part of a network of reactions for the thermal atomic layer deposition of Ir on itself. The slab was cut from the crystal at rev-vdW-DF2's lattice (a = 3.859 Å), and is 11.1 Å thick, with its lowest 67% of atoms held. In rev-vdW-DF2's tests of this slab with Cl, CO and an adatom, a finer k-mesh than the energies' moved an energy of adsorption by up to 0.02 eV (1.0%), a wider cell (where the site was the same) by 0.05 eV (2.3%), and more held layers by 0.06 eV (2.9%), where the percentages are of those energies' mean size.", "method": "Plane-wave PAW DFT in our DFT code. rev-vdW-DF2 made the structures and vibrations, from starts that learned potentials proposed, and r²SCAN+rVV10, optB88-vdW and RPBE are single points on those structures. optB88-vdW is close kin to rev-vdW-DF2, so their agreement shows little. RPBE has no dispersion, so it binds large fragments too weakly, to the slab and to each other. A star marks what is adsorbed. Energies are electronic, with no zero-point energy unless they say so. PET-MAD ran with D3 dispersion. The slab is Ir96, with its lowest 64 atoms held, in a cell of 1.03 nm² by 30 Å, with a dipole correction. Its k-mesh is 2×2 shifted for structures and 3×3 shifted for energies, which are extrapolated from a Gaussian smearing of 0.2 eV. Each energy had a search for lower electronic states. rev-vdW-DF2's also tested for a magnet, and the other methods have spin only where it found one. In a bond or a structure the slab's atoms are marked (s) and the layer's (l), and z is from the slab's highest atom under the layer alone. Atoms count as bonded within 1.22 times the sum of their covalent radii plus 0.1 Å, and hollows of different stacking aren't told apart. Wavenumbers are with the slab held still, so by the reduced mass the stretch of a bond to one of its atoms is too low, by up to about half where that atom is much the lighter. The layer is held still too, so the stretch of a heavy atom's bond to one of its light atoms can be several times too low. The layer's copies are spectators, and whatever the equation names is added to them. Every structure has that same count, which stay whole on the slab but are arranged anew, and its energy is taken against the layer alone, as its own search arranged it, which needn't be the lowest way. What is added can squeeze the spectators into the rest of a small cell, which can cost more than on a wide face at this coverage. Only a metal atom that is added, bare or in a complex, may bond to spectators, and not if one of its ligands is their like. Any other bond to one counts as another species, and so as another step. Whether such a layer would form, or last at a process's temperature, isn't tested here. Each reactant and product is at its lowest found, in a cell of its own with the whole layer.", "the_layer_alone_in_rev-vdW-DF2": {"copies_by_their_bonds": {"I to 3 Ir": 4, "I to 2 Ir": 1}}, "search": "The learned potential PET-MAD began 18 scans and 40 guesses with the bonds half made, tried tops in 96 further arrangements of the spectators, and refined the lowest. DFT tried 3 of its lowest paths, and a lower one may exist. Moves between sites, of the spectators too, are taken to be faster than the step.", "known_errors": ["Against 15 barriers of small molecules on Ru, Rh, Ir and NiAl, derived from measurements (three are those of functionals that match molecular beams, one of them RPBE), the mean absolute error was 0.41 eV (46% of the mean size) in rev-vdW-DF2, 0.50 (55%) in r²SCAN+rVV10, 0.35 (39%) in optB88-vdW and 0.16 (18%) in RPBE. On average rev-vdW-DF2 put the 7 from the gas 0.56 eV (77%) too low, the 5 splittings on the surface 0.29 eV (31%) too low and the 3 recombinations 0.28 eV (22%) too high. In rev-vdW-DF2, 29 differences between them of over 0.2 eV (0.87 on average) were 58% off, and 86% had the right sign. So rev-vdW-DF2 missed our pass mark (0.2 eV and 25%, with differences under 50% off and 85% right in sign). RPBE met it. Trends between faces are barely tested. No measured case had a halogen, a precursor or a large ligand, or was on Mo or a silicide.", "That check is of clean faces. Among spectators only two values were checked, water's binding among O on Ru and CO's barrier to burning among O on Rh (with 0.44 of a layer, against the measured 0.5), and the mean absolute error was 0.18 eV (20% of the mean size) in rev-vdW-DF2, 0.33 (37%) in r²SCAN+rVV10, 0.18 (21%) in optB88-vdW and 0.27 (30%) in RPBE. These are too few for a pass.", "A lower arrangement may exist. A fragment that is no step's reactant has seldom had such a start.", "Of 161 random states and tops on covered faces, a search twice as long from another seed found one lower by over 0.1 eV for 29 (18%), by 1.12 eV at most, and only a higher one for 25. It found one for 1 of the 2 that had none.", "In 14 random cases with no spin in the narrower cells, VASP's r²SCAN+rVV10 gave the saddles' heights over their two ends within 0.008 eV of this program's on average (1.0% of their mean size), and 0.04 eV at worst."], "outcome": "The top is a saddle that was converged on DFT's forces, with a negative curvature along its mode. DFT relaxations from its two sides gave the structures before and after it. Those could stop at 0.05 eV/Å, so either may be a shelf and no true minimum.", "top_above_the_reactants_eV": {"covered": {"rev-vdW-DF2": 0.98, "r²SCAN+rVV10": 0.95, "optB88-vdW": 1.07, "RPBE": 1.41, "range": "0.46 eV, 42% of their mean size (0.12 eV without RPBE)"}, "clean": {"rev-vdW-DF2": 0.8, "r²SCAN+rVV10": 0.77, "optB88-vdW": 0.83, "RPBE": 0.98}}, "top_above_the_free_molecule_eV": {"covered": {"rev-vdW-DF2": 0.39, "r²SCAN+rVV10": 0.19, "optB88-vdW": 0.38, "RPBE": 1.98, "range": "1.79 eV, 244% of their mean size (0.20 eV without RPBE)", "signs": "agree"}, "clean": {"rev-vdW-DF2": -0.37, "r²SCAN+rVV10": -0.64, "optB88-vdW": -0.3, "RPBE": 0.83}}, "top_above_the_products_eV": {"covered": {"rev-vdW-DF2": 0.83, "r²SCAN+rVV10": 0.84, "optB88-vdW": 0.87, "RPBE": 0.75, "range": "0.12 eV, 15% of their mean size (0.04 eV without RPBE)"}}, "reaction_energy_eV": {"covered": {"rev-vdW-DF2": 0.15, "r²SCAN+rVV10": 0.11, "optB88-vdW": 0.19, "RPBE": 0.65, "range": "0.54 eV, 196% of their mean size (0.08 eV without RPBE)", "signs": "agree"}}, "rise_of_the_top_from_the_clean_face_eV": {"rev-vdW-DF2": 0.76, "r²SCAN+rVV10": 0.83, "optB88-vdW": 0.68, "RPBE": 1.15, "range": "0.47 eV, 55% of their mean size (0.15 eV without RPBE)", "signs": "agree"}, "rates": {"about": "By transition-state theory, at kT/h over the highest in free energy of the top and the two sides, with no tunnelling, diffusion or count of equivalent paths. Where two fragments meet, a constant is per site, and is to be multiplied by both coverages. The adsorbate's atoms vibrate harmonically on a rigid slab, with imaginary modes and those under 50 cm⁻¹ raised to that, which understates the entropy of what is loosely bound. They leave out the layer's own vibrations and the entropy of its arrangements.", "°C": [200, 300, 400], "forward": {"rev-vdW-DF2_zero_point_change_to_the_top_eV": -0.12, "rev-vdW-DF2_prefactor_over_the_top_at_300_°C_per_s": "7.6e+11", "log10_rate_constant_per_s": {"rev-vdW-DF2": [2.7, 4.3, 5.4], "r²SCAN+rVV10": [3.0, 4.6, 5.7], "optB88-vdW": [1.8, 3.6, 4.8], "RPBE": [-1.9, 0.6, 2.3], "range": [4.9, 4.0, 3.4], "range_without_RPBE": [1.2, 1.0, 0.9]}}, "backward": {"rev-vdW-DF2_zero_point_change_to_the_top_eV": 0.0, "rev-vdW-DF2_prefactor_over_the_top_at_300_°C_per_s": "7.1e+12", "log10_rate_constant_per_s": {"rev-vdW-DF2": [4.0, 5.6, 6.7], "r²SCAN+rVV10": [3.9, 5.5, 6.6], "optB88-vdW": [3.6, 5.2, 6.4], "RPBE": [4.9, 6.3, 7.3], "range": [1.3, 1.1, 0.9], "range_without_RPBE": [0.4, 0.4, 0.3]}}, "from_the_gas": {"about": "Of an ideal gas that is trapped at every collision, and then either leaves or takes this step, on 15 sites a nm². It assumes a free way to where the path begins, which may be a ready hole in the layer, so the real chance may be orders of magnitude lower.", "collisions_per_site_and_s_at_10_Pa": [6500.0, 5900.0, 5400.0], "log10_chance_per_collision_if_the_way_in_is_free": {"rev-vdW-DF2": [-8.4, -7.6, -7.1], "r²SCAN+rVV10": [-6.2, -5.9, -5.6], "optB88-vdW": [-8.3, -7.6, -7.0], "RPBE": [-25.3, -21.6, -19.0], "range": [19.1, 15.7, 13.4], "range_without_RPBE": [2.2, 1.7, 1.5]}}}, "in_rev-vdW-DF2": {"apart": {"CH3CH2I*": "I to 1 Ir", "CH3CHI*": "C to 1 Ir; I to 1 Ir", "H*": "H to 1 Ir"}, "along_the_path": {"before": {"eV_against_the_top_on_the_structures_mesh": -0.91, "parting_C5–H6_Å": 1.1, "bonded": "I to 1 Ir"}, "top": {"eV_against_the_top_on_the_structures_mesh": 0.0, "parting_C5–H6_Å": 1.28, "bonded": "C to 1 Ir; H to 1 Ir; I to 1 Ir"}, "after": {"eV_against_the_top_on_the_structures_mesh": -0.77, "parting_C5–H6_Å": 2.31, "bonded": "C to 1 Ir; H to 3 Ir; I to 1 Ir"}}, "at_the_top": {"bonds_to_the_slab_Å": {"C5–Ir(s)": [2.39], "H6–Ir(s)": [1.69], "I8–Ir(s)": [2.64]}, "own_bonds_Å": {"C1–H2": 1.1, "C1–H3": 1.1, "C1–H4": 1.11, "C1–C5": 1.51, "C5–H6": 1.28, "C5–H7": 1.1, "C5–I8": 2.29}, "bader_charge_e": 0.16, "bader_charges_e": {"C1": 0.02, "H2": 0.01, "H3": 0.03, "H4": 0.04, "C5": -0.21, "H6": 0.05, "H7": 0.05, "I8": 0.19}, "work_function_eV": {"the_layer_alone": 4.37, "with_it": 4.23}, "wavenumbers_cm-1": "314i 73 77 115 126 163 224 254 383 511 917 969 1001 1063 1196 1211 1349 1402 1416 1822 2901 2956 2976 3021", "to_the_nearest_spectators_Å": ["H7–I(l) 2.69", "H4–I(l) 3.00", "I8–I(l) 3.61"], "structure_Å": "C1 0.00 0.00 3.25; H2 0.18 -0.37 4.27; H3 -0.65 -0.70 2.72; H4 -0.56 0.95 3.32; C5 1.30 0.26 2.52; H6 1.02 1.14 1.63; H7 1.94 0.95 3.08; I8 2.71 -1.53 2.66; Ir(s) 1.31 0.41 0.14; Ir(s) 2.72 -1.92 0.05; I(l) 4.17 2.17 2.22; I(l) -2.94 2.68 2.76; I(l) -0.21 -3.60 2.24"}}, "notes": ["In RPBE the reactant lies above the free molecule at this structure, so barriers and rates from that state mean little there."], "doubts": ["Some of these results are doubtful; see the notes after them."], "notes_on_the_results": {"doubts": ["In rev-vdW-DF2 1 of 3 starts of CH3CHI* didn't stay as they were. The lowest of those became CH3CH* + I*, 0.44 eV below the given state, which may be short-lived."]}, "run_times": ["a search for a fragment's layers with the learned potential PET-MAD (106 atoms): 1,643 s on 16 vCPUs (AMD EPYC).", "anneals by molecular dynamics, and relaxations with a learned potential, and not DFT (101 atoms): 94 s on one shared H100.", "relaxations with a learned potential, and not DFT (101 atoms): 2 s on one shared H100.", "rev-vdW-DF2 relaxation of a slab in our DFT code, 4 runs (101 atoms): 98 to 160 s each on 16 vCPUs (AMD EPYC).", "rev-vdW-DF2 single point on a slab in our DFT code, with a search for lower electronic states, 4 runs (101 to 109 atoms): 171 to 1,121 s each on 16 vCPUs (AMD EPYC, Intel Xeon).", "a search for a fragment's poses with the learned potential PET-MAD (104 atoms): 431 s on 16 vCPUs (AMD EPYC).", "a search for a step's saddles with the learned potential PET-MAD, 2 runs (104 to 109 atoms): 2,260 to 2,340 s each on 16 vCPUs (AMD EPYC).", "a search for a fragment's poses among spectators with the learned potential PET-MAD (109 atoms): 412 s on 16 vCPUs (AMD EPYC).", "rev-vdW-DF2 search for a saddle and its ends in our DFT code, with the learned potential PET-MAD choosing the steps (109 atoms): 1,545 s on 16 vCPUs (AMD EPYC).", "r²SCAN+rVV10 single point on a slab in our DFT code, with a search for lower electronic states, 2 runs (101 to 109 atoms): 255 to 437 s each on 16 vCPUs (AMD EPYC, Intel Xeon).", "optB88-vdW single point on a slab in our DFT code, with a search for lower electronic states, 2 runs (101 to 109 atoms): 87 to 345 s each on 16 vCPUs (AMD EPYC, Intel Xeon).", "RPBE single point on a slab in our DFT code, with a search for lower electronic states, 2 runs (101 to 109 atoms): 80 to 168 s each on 16 vCPUs (AMD EPYC, Intel Xeon).", "rev-vdW-DF2 force constants of an adsorbate by finite differences in our DFT code, 2 runs (109 atoms): 766 to 1,388 s each on 16 vCPUs (AMD EPYC, Intel Xeon)."]}